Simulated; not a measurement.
{"formula": "Sr2IrTaO6", "space_group": "Fm-3m", "property": "band gap", "method": {"name": "HSE06, without phonons or spin–orbit coupling, but for the values that name the coupling", "program": "dft", "known_error": "We have no test on such crystals, and in our tests on nine compounds of Pd, Pt or Ir without moments, none an oxide, fluoride or chloride, HSE06 missed the measured gap by 0.3 eV on average, either way."}, "notes": ["If this gap lies between the filled and the empty d levels of Ir, excitations within that shell can absorb light far below it.", "The change that spin–orbit coupling makes to the gap is from HSE06 made self-consistent with it."], "structure": {"cell": {"a": 7.981}, "sites": [["Sr", "8c", 0.25, 0.25, 0.25], ["Ir", "4a", 0, 0, 0], ["Ta", "4b", 0.5, 0.5, 0.5], ["O", "24e", 0.2537, 0, 0]], "relaxed_in": "r²SCAN", "starting_structure": "a calculated one from the Alexandria database"}, "values": {"band_gap_eV": 3.48, "gap_type": "indirect, but nearly direct", "valence_top_at": "X", "conduction_bottom_at": "Γ", "least_direct_gap_eV": 3.49, "least_direct_gap_at": "X", "band_gap_with_spin_orbit_eV": 3.32, "gap_type_with_spin_orbit": "indirect", "least_direct_gap_with_spin_orbit_eV": 3.38}, "ground_state": {"method": "r²SCAN", "program": "dft", "energy_above_hull_meV_per_atom": 21, "band_gap_eV": 2.14, "band_gap_with_spin_orbit_eV": 2.01, "magnetic_order": "none"}, "run_times": {"this_property": ["HSE06 single point (10 atoms, 4×4×4 k-mesh): 8 s on 16 vCPUs (AMD EPYC).", "HSE06 single point with band energies (10 atoms, 3×3×3 k-mesh, bands at 1 k-point): 7 s on 16 vCPUs (AMD EPYC).", "HSE06+SOC single point with band energies (10 atoms, 3×3×3 k-mesh, bands at 1 k-point): 18 s on 16 vCPUs (AMD EPYC).", "Together these used 8.8 vCPU-minutes."]}}